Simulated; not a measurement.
{"formula": "Ni2InS3", "space_group": "Pc", "property": "altermagnetism and spin splitting", "method": {"name": "r²SCAN", "program": "dft", "known_error": "Its classing of a given order agreed with a second analysis for all 137 antiferromagnets in our tests, so it is as sure as the calculated order and structure."}, "notes": ["The remaining notes are on the crystal's structure and ground state.", "r²SCAN can give a metal moments that are too large, or that the real one lacks, and can choose the wrong order."], "caution": "The crystal's structure or ground state is in some doubt; see the notes after the results.", "values": {"is_altermagnet": false, "largest_spin_moment_within_a_sphere_μB": 1.1, "best_other_order_less_best_altermagnet_meV_per_magnetic_atom": -14}, "structure": {"cell": {"a": 6.529, "b": 11.343, "c": 7.596, "beta": 124.89}, "sites": [["Ni", "2a", 0, 0.0009, 0], ["Ni", "2a", 0.0555, 0.3284, 0.5359], ["Ni", "2a", 0.5147, 0.4906, 0.0112], ["Ni", "2a", 0.5219, 0.1802, 0.996], ["In", "2a", 0.0177, 0.3401, 0.0163], ["In", "2a", 0.5227, 0.1549, 0.5109], ["S", "2a", 0.2501, 0.1552, 0.6432], ["S", "2a", 0.2681, 0.153, 0.108], ["S", "2a", 0.2974, 0.4882, 0.6542], ["S", "2a", 0.7657, 0.3458, 0.615], ["S", "2a", 0.7735, 0.3355, 0.1714], ["S", "2a", 0.7883, 0.0237, 0.1446]], "relaxed_in": "r²SCAN", "starting_structure": "a calculated one from the Open Quantum Materials Database"}, "ground_state": {"method": "r²SCAN", "program": "dft", "energy_above_hull_meV_per_atom": 68, "magnetic_order": "antiferromagnetic"}, "notes_on_the_results": {"notes": ["In the calculated order, spins are parallel out to 3.61 Å, and opposed in all of the Ni1–Ni4 pairs at 3.71 Å and in none of the Ni2–Ni3 pairs at 3.73 Å. An element's sites are numbered as they come in the structure. The real crystal's pattern can be another.", "It isn't an altermagnet, since a translation takes one spin's atoms to the other's, which makes the two spins' bands the same at every k-point. Of the orders that were searched, the best altermagnet lies 14 meV per Ni higher.", "The remaining notes are on the crystal's structure and ground state.", "The crystal's relaxation began in space group Cc with 12 atoms in the primitive cell, and didn't keep that symmetry.", "The ground state's bands, in r²SCAN, touch or overlap only slightly, and that functional can close a real gap."]}}